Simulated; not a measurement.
{"formula": "Zr3Ir2CuGa2Al", "space_group": "Amm2", "property": "orbital make-up of the electronic states", "method": {"name": "r²SCAN, with Löwdin's projections of the states", "program": "our DFT code", "known_error": "In our tests on 61 crystals, our DFT code and VASP agreed within 0.05 eV on a centre and 1 point on a share nine times in ten, but another choice of orbitals often changes a share by 10 to 60% of itself, and typically moves a centre by 0.1 eV, or by 0.3 for an early metal's d and 0.7 for a metal's p."}, "notes": ["Our DFT code projects the states on free atoms' orbitals, made orthogonal by Löwdin's method, and our own script averages over energy, so counts and shares are approximate.", "A shell's centre is the mean energy of the middle 80% of its filled states, over all its element's atoms, and its marks are the means around their 10% and 90% points. Its count includes its share of the bonds, so a formally empty shell has one too.", "Energies are from the Fermi level, and states are counted down to −12 eV, or −17 for Zr 4d, Ga 4s, Ga 4p and Al 3p. A shell may have gaps between its marks, so its centre is a mean and needn't be a level. Weight in a distant band can pull a mark far out, and the centre too.", "Densities of states are of both spins, and are converged to about 5%, except beside narrow peaks and in dips. Those at the Fermi level are averaged over about 0.1 eV, so beside a steep edge they take in its tail.", "The rest of the states lies in shells that aren't named, such as most elements' outer s, or in no orbital, as between the atoms. Most metals' empty p shells aren't projected on, so their neighbours' counts and shares take in part of that weight.", "These states are calculated without spin–orbit coupling, which would split Ir 5d."], "structure": {"cell": {"a": 3.392, "b": 12.525, "c": 7.174}, "sites": [["Zr", "2a", 0, 0, 0], ["Zr", "4d", 0, 0.2004, 0.4054], ["Ir", "4e", 0.5, 0.1642, 0.1084], ["Cu", "2a", 0, 0, 0.6042], ["Ga", "4e", 0.5, 0.1307, 0.7328], ["Al", "2b", 0.5, 0, 0.3451]], "relaxed_in": "r²SCAN", "starting_structure": "a calculated one from the Open Quantum Materials Database"}, "values": {"filled_shells": {"Zr 4d": {"electrons_per_atom": 3.0, "centre_eV": -2.89, "lower_mark_eV": -5.8, "upper_mark_eV": -0.7}, "Ir 5d": {"electrons_per_atom": 8.0, "centre_eV": -3.28, "lower_mark_eV": -4.7, "upper_mark_eV": -1.5}, "Cu 3d": {"electrons_per_atom": 9.6, "centre_eV": -4.02, "lower_mark_eV": -4.8, "upper_mark_eV": -3.2}, "Ga 4s": {"electrons_per_atom": 1.2, "centre_eV": -7.08, "lower_mark_eV": -9.2, "upper_mark_eV": -2.5}, "Ga 4p": {"electrons_per_atom": 2.4, "centre_eV": -3.24, "lower_mark_eV": -6.6, "upper_mark_eV": -0.8}, "Al 3p": {"electrons_per_atom": 2.4, "centre_eV": -3.33, "lower_mark_eV": -6.6, "upper_mark_eV": -0.8}}, "states_at_the_fermi_level_per_eV_per_atom": 0.21, "mean_states_per_eV_per_atom_in_ranges_from_the_fermi_level": {"−1.5 to 0 eV": 0.52, "−0.3 to 0 eV": 0.37, "0 to 0.3 eV": 0.22, "0 to 1.5 eV": 0.54}, "shares_at_the_fermi_level_percent": {"Zr 4d": 37, "Ir 5d": 29, "Ga 4p": 11, "Al 3p": 5, "Ga 4s": 3, "Cu 3d": 3, "the rest": 12}, "states_at_the_fermi_level_per_eV_per_atom_of_its_element": {"Zr 4d": 0.23, "Ir 5d": 0.28, "Cu 3d": 0.048, "Ga 4s": 0.03, "Ga 4p": 0.11, "Al 3p": 0.094}}, "ground_state": {"method": "r²SCAN", "program": "our DFT code", "energy_above_hull_meV_per_atom": 14, "magnetic_order": "none"}, "notes_on_the_results": {"notes": ["Within 1.5 eV of the Fermi level the density of states, per eV and atom and averaged over about 0.1 eV, is highest (0.82) at +1.45 eV. Within 1.5 eV of the Fermi level it is lowest (0.21) at +0.05 eV."]}, "run_times": {"this_property": ["Our DFT code, r²SCAN single point with density of states (9 atoms, 396 k-points, 2,299-point k-mesh for the density of states): 37 s on 16 vCPUs (AMD EPYC)."]}}